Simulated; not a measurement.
{"formula": "ZnSe2O5", "space_group": "Pbcn", "property": "point defect", "of": {"defect": "Ho on Zn's site"}, "method": {"name": "r²SCAN supercell at one k-point, searched from several starting structures in PBEsol, relaxed in VASP, given its energies by single points in our DFT code, corrected for its size, and set against HSE06's band edges, with the 4f electrons of Ho held in the core, as many as Ho³⁺ has", "program": "VASP 6.6.1 for the supercells' structures, with our DFT code for their energies, our DFT code for the band edges and the permittivity, and pydefect 0.10.1 for the correction", "known_error": "This sort of defect wasn't checked systematically, but donors' levels deeper than 0.1 eV were 0.4 eV from measured ones on average, and anion vacancies' 0.6 eV; any level at which the 4f shell of Ho gains or loses an electron is missing, and so is any charge that needs one; formation energies were 0.5 eV off for Schottky and Frenkel pairs, nearly all in halides, and a like calculation of neutral oxygen vacancies was 0.8 eV off. All those tests but the oxygen vacancies' had VASP's energies for the supercells, and not our DFT code's. The cells weren't relaxed again in our DFT code, which would usually change the energies only slightly."}, "notes": ["Charges from +1 to −1 were calculated, in a supercell of 128 atoms whose images lie 12.5 Å apart. There, at one mean-value k-point, away from Γ, VASP relaxed twelve defect structures with PBEsol, and then, with r²SCAN, the best at each charge that the defect held. A relaxation stops, often at its first step in the second functional, once it is predicted to gain under 4 meV more in the first or 8 meV in the second, and that gain is counted. One that runs out of steps may have up to 50 meV left. The size correction (after Kumagai and Oba) uses a static permittivity of 9.5 to 15.0 by axis.", "The 4f electrons of Ho are held in the core, so any band edge, level or trapping that they would bring is left out.", "This Ho has its usual valence at a charge of +1, so at −1 the last electrons may be trapped on the host's atoms beside it. Only the nearest neighbours are listed, so longer bonds may be left out. HSE06 often makes so wide a gap too narrow, by a few tenths of an eV or, in the widest, by over 2 eV, so levels may lie further from one edge or both than is given, and one just inside the true gap may be missed. The edges' error also passes into the formation energies of charged states, and of those with a shallow or localised carrier.", "The remaining notes are on the crystal's structure and ground state.", "The gap in r²SCAN is typically 20 to 30% too narrow, by our tests."], "caution": "Some of these results are doubtful; see the notes after them.", "values": {"host_band_gap_eV": 4.41, "stable_charges": [1], "further_charges_may_be_stable": true, "transition_levels": [], "formation_energy_with_fermi_level_at_valence_band_top_eV": {"+1": -0.98}, "formation_energy_with_fermi_level_in_mid_gap_eV": 1.23, "growth_for_these_energies": {"chemical_potentials_from_elements_at_0_K_eV": {"Ho": -9.55, "Zn": -2.72}, "in_equilibrium_with": ["elemental Se", "solid ZnSeO₃ from the Materials Project", "solid Ho₂(SeO₃)₃ from the Materials Project"]}}, "structure": {"cell": {"a": 6.801, "b": 10.436, "c": 6.055}, "sites": [["Zn", "4c", 0, 0.0597, 0.25], ["Se", "8d", 0.1319, 0.3453, 0.0296], ["O", "4c", 0, 0.4309, 0.25], ["O", "8d", 0.1579, 0.0668, 0.5448], ["O", "8d", 0.1951, 0.2097, 0.1569]], "relaxed_in": "r²SCAN", "starting_structure": "a calculated one from the Materials Project"}, "ground_state": {"method": "r²SCAN", "program": "our DFT code", "energy_above_hull_meV_per_atom": 0, "magnetic_order": "none"}, "notes_on_the_results": {"notes": ["Aligned by the mean electrostatic potential, HSE06's valence-band top lies 0.54 eV below r²SCAN's, and its conduction-band bottom 0.36 eV above r²SCAN's, whose gap is 3.50 eV with the supercell's settings. Unless it is said below, a deep level stays put while those edges move, so its depth changes by that edge's shift.", "The formation energies and levels are from single points in our DFT code with r²SCAN, at the same k-point, on the structures that VASP relaxed: the perfect cell's and the defect's at charges of +1, 0 and −1. The elements' energies are our DFT code's too, as the chemical potentials are. The structures, the spins, the orbitals that decide which states count and the relaxation that follows a capture are VASP's. So are r²SCAN's own gap and band edges above. Our DFT code holds the 4f electrons of Ho in the core too, with an f projector that was set by agreement with VASP.", "At a charge of +1, it has 6 O at 2.20 to 2.23 Å, where Zn had 6 O at 2.08 to 2.13 Å. At a charge of −1, it has 6 O at 2.16 to 2.30 Å, where Zn had 6 O at 2.08 to 2.13 Å, and one O atom has moved 1.0 Å away from the defect's site.", "By these energies the crystal can't form from O₂ at 1000 K and 1 bar (−1.10 eV for O), so the growth that needs the least of that gas is taken, whether or not it is the best.", "The following capture's numbers are only for information, and aren't settled, since the energy of one of its two charges isn't. At a charge of −1 the defect can capture a hole from the valence-band top, which frees 2.61 eV. The atoms then move, by 6.2 amu^½ Å in mass-weighted distance, and give 1.24 eV to phonons, so the emission peaks at 1.37 eV. Of that relaxation, 0.22 eV is the correction for the cell's size, mostly for the ions' polarisation beyond it. The motion and its forces are only those within the cell. By the forces that set off that motion, the phonons' mean energy is 47 meV, and so the Huang–Rhys factor is 27. That makes the band 0.57 eV wide at half its height in the cold, and 0.67 eV at 300 K. The two states' parabolas cross 0.38 eV up, which is the classical barrier to capture without light. Any error in HSE06's gap passes into these energies. This capture is at the level (0/−1), 2.61 eV above the valence-band top and 1.80 eV below the conduction-band bottom. That isn't among the levels above, since the state at a charge of 0 misses being stable by 0.36 eV where it comes nearest. In that state, with one unpaired electron and 51% of the atoms' spin on one Se, it has 6 O at 2.19 to 2.25 Å, where Zn had 6 O at 2.08 to 2.13 Å.", "At a charge of −1, but for the move of the conduction-band bottom to HSE06's, electrons are bound hardly more deeply than in the perfect crystal, if at all, and may lie on the host. So that charge isn't counted. Whether a charge more negative than +1 is stable isn't known, since that turns on an energy that this method can't give.", "These numbers aren't settled, and are only for information. With the Fermi level at the valence-band top, the formation energy came out at 2.36 eV at a charge of 0 and 4.97 eV at −1. Counted from the valence-band top, the runs put the level (+1/−1) at 2.97 eV.", "With the Fermi level less than 0.98 eV above the valence-band top its energy is below zero, so it would form until it had pushed the Fermi level back."]}, "run_times": {"this_property": ["Our DFT code, r²SCAN single point (32 atoms, 24 k-points): 18 s on 4 vCPUs (AMD EPYC).", "Our DFT code, HSE06 single point with band energies (32 atoms, 18 k-points, bands at 1 k-point): 2.3 min on 16 vCPUs (AMD EPYC).", "Our DFT code, r²SCAN single point with band energies (32 atoms, 75 k-points, bands at 4 k-points): 12 s on 16 vCPUs (AMD EPYC).", "Our DFT code, r²SCAN DFPT Γ-point phonons, permittivity and Born charges with their ground state (32 atoms, 24 k-points, further k-points of its own for the field's response): 1.7 min on 16 vCPUs (AMD EPYC).", "pydefect, finite-size charge corrections, 12 runs: 2 to 3 s each on 4 vCPUs (AMD EPYC), summing to 32 s.", "Our DFT code, r²SCAN single point, 3 runs (128 atoms, 1 k-point): from 35 s (charged cell) to 63 s (spin-polarised) on 16 vCPUs (Intel Xeon), summing to 2.2 min.", "Our DFT code, r²SCAN single point (128 atoms, 1 k-point): 2.3 min on 4 vCPUs (Intel Xeon).", "Its runs, timed or not, include those on the perfect crystal, and any on an element, but not those behind its hull of competing phases."]}}